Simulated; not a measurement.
{"formula": "AlTiTaO6", "space_group": "P-31c", "property": "spin–orbit splittings at the band edges", "method": {"name": "r²SCAN with spin–orbit coupling", "program": "dft", "known_error": "In our tests on 11 semiconductors with no atom heavier than tellurium, r²SCAN's split-off energies were typically 5% under the measured ones (in Carrier and Wei, arXiv:cond-mat/0403409), while its gaps are usually too narrow, and its spin splittings have had only one test against measurement (Sakano et al., arXiv:1205.3005)."}, "notes": ["The bands, and so the gap, were made self-consistent with spin–orbit coupling, with no atom moved.", "The crystal has an inversion, which with time reversal keeps every level twofold, so no band's spins are split.", "The remaining notes are on the crystal's structure and ground state.", "The gap in r²SCAN is typically 20 to 30% too narrow, by our tests."], "values": {"r²SCAN_gap_without_the_coupling_eV": 2.86, "r²SCAN_gap_with_the_coupling_eV": 2.86, "valence_top_at": "Γ", "conduction_bottom_at": "M", "valence_spin_splitting_meV": 0, "valence_spin_splitting_coefficient_α_eV_Å": 0, "conduction_spin_splitting_meV": 0, "conduction_spin_splitting_coefficient_α_eV_Å": 0}, "structure": {"cell": {"a": 4.872, "c": 8.792}, "sites": [["Al", "2c", "1/3", "2/3", 0.25], ["Ti", "2d", "2/3", "1/3", 0.25], ["Ta", "2b", 0, 0, 0], ["O", "12i", 0.008, 0.3393, 0.1312]], "relaxed_in": "r²SCAN", "starting_structure": "a calculated one from the Alexandria database"}, "ground_state": {"method": "r²SCAN", "program": "dft", "energy_above_hull_meV_per_atom": 52, "magnetic_order": "none"}, "notes_on_the_results": {"notes": ["Without the coupling, neither edge is a threefold level that lies clear of the other bands, so no split-off energy is given.", "The remaining notes are on the crystal's structure and ground state.", "Another structure of this formula, one from the Materials Project in space group P4_2nm, lies 27 meV per atom below the crystal."]}, "run_times": {"this_property": ["r²SCAN+SOC single point with band energies (18 atoms, 75 k-points, with a search for the band edges over many further k-points): 10 s on 16 vCPUs (AMD EPYC)."]}}